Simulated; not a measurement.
{"formula": "SrCa3Pb2", "space_group": "Pmc2_1", "property": "relaxed structure and formation energy", "method": {"name": "r²SCAN", "program": "our DFT code", "known_error": "On alloys and other crystals with few anions or none in our tests, it missed measured formation enthalpies by 0.05 eV per atom and volumes by 1.5% on average. Its competing phases and elements may have used any of our builds. Put on one zero, their energies agreed within 0.13 meV per atom in nine of ten, but about one magnetic run in fifty ended in another state."}, "notes": ["A learned potential took the relaxation's first steps, and DFT finished it. No distortion of lower symmetry was looked for, except any that an order of spins or orbitals brings, so the crystal may be unstable against one.", "The values with spin–orbit coupling rest on a further run, with no atom moved. All the others leave it out. In our tests on six compounds, our DFT code and VASP differed by 0.01 eV per atom on average in the coupling's effect on the formation energy.", "The hull is built from a list of measured and predicted phases of these elements, in the same method. Most of those were relaxed by a learned potential and then loosely by DFT, which in a few left the potential's cell as it was.", "Without spin–orbit coupling, which lowers free atoms of Tl, Pb, Bi and Po, the cohesive energy is too high.", "A label such as Ca1 counts that element's sites, in the structure's order.", "The formation energy is relative to fcc Sr (ferromagnetic in r²SCAN, unlike the real metal; the moments lower that metal by about 8 meV per Sr atom), fcc Ca and fcc Pb.", "Our list of phases has no other structure of this formula, so none was compared.", "Its two gaps alone don't show whether spin–orbit coupling has inverted the bands.", "Without spin–orbit coupling, the gap in r²SCAN of a compound of Pb, Bi or Po can be far wider than the real one, as it is in PbTe and Bi₂Te₃.", "With spin–orbit coupling a gap in r²SCAN is usually too narrow, unless the bands are inverted, so it needn't be nearer the real one than the gap without."], "caution": "Some of these results are doubtful; see the notes after them.", "structure": {"cell": {"a": 5.154, "b": 9.619, "c": 8.294}, "sites": [["Sr", "2a", 0, 0.0664, 0], ["Ca", "2a", 0, 0.3257, 0.3691], ["Ca", "2b", 0.5, 0.1828, 0.6719], ["Ca", "2b", 0.5, 0.4294, 0.0436], ["Pb", "2a", 0, 0.3602, 0.7608], ["Pb", "2b", 0.5, 0.1444, 0.2785]], "relaxed_in": "r²SCAN", "before_relaxation": {"source": "a calculated one from the Alexandria database", "space_group": "Pmc2_1", "cell": {"a": 5.19, "b": 9.701, "c": 8.268}, "sites": [["Sr", "2a", 0, 0.0647, 0], ["Ca", "2a", 0, 0.3241, 0.3678], ["Ca", "2b", 0.5, 0.1844, 0.6744], ["Ca", "2b", 0.5, 0.4319, 0.044], ["Pb", "2a", 0, 0.3615, 0.7638], ["Pb", "2b", 0.5, 0.1433, 0.2771]]}}, "values": {"formation_energy_eV_per_atom": -0.734, "energy_above_hull_meV_per_atom": 5, "cohesive_energy_eV_per_atom": 3.01, "band_gap_eV": 0.48, "gap_is_direct": true, "least_direct_gap_eV": 0.48, "density_g_per_cm3": 5.03, "volume_Å3_per_atom": 34.27, "magnetic_order": "none", "formation_energy_with_spin_orbit_eV_per_atom": -0.75, "band_gap_with_spin_orbit_eV": 0.31, "least_direct_gap_with_spin_orbit_eV": 0.31, "dimensions_of_bonding": 3, "is_polar": true, "nearest_neighbours_Å": {"Ca–Pb": 3.15, "Sr–Pb": 3.45}, "neighbours": {"Sr": "5 Pb (1 at 3.45, 2 at 3.54 and 2 at 3.76 Å), 8 Ca at 3.80 to 4.35 Å and 2 Sr at 4.34 Å", "Ca1": "4 Pb (1 at 3.15, 2 at 3.20 and 1 at 3.27 Å), 6 Ca (2 at 3.78, 2 at 3.85 and 2 at 3.86 Å) and 2 Sr at 3.92 and 3.95 Å", "Ca2": "4 Pb (2 at 3.18, 1 at 3.27 and 1 at 3.28 Å), 4 Sr (2 at 3.80 and 2 at 3.91 Å) and 4 Ca (2 at 3.85, 1 at 3.88 and 1 at 3.89 Å)", "Ca3": "5 Pb (1 at 3.36, 2 at 3.55 and 2 at 3.74 Å) and 6 Ca at 3.78 to 3.89 Å", "Pb1": "8 Ca at 3.15 to 3.74 Å and 1 Sr at 3.45 Å", "Pb2": "5 Ca at 3.20 to 3.36 Å and 4 Sr (2 at 3.54 and 2 at 3.76 Å)"}, "lowest_mixture_of_other_formulas": [{"formula": "Ca2Pb", "space_group": "Pnma", "share_of_atoms": 0.5, "formation_energy_eV_per_atom": -0.717, "structure_is_from": "the Materials Project"}, {"formula": "SrCaPb", "space_group": "Pnma", "share_of_atoms": 0.5, "formation_energy_eV_per_atom": -0.762, "structure_is_from": "the Materials Project"}], "energy_above_that_mixture_meV_per_atom": 5}, "notes_on_the_results": {"notes": ["With a gap as narrow as this crystal's, r²SCAN can put the wrong valley lowest, as it does in Ge.", "The relaxed crystal is itself among the listed phases, one from Alexandria.", "No moments survive from a start with parallel spins.", "The band gap is direct, at Γ."]}, "run_times": {"relaxation_and_ground_state": ["The learned potential PET-MAD, first guess at the structure, which DFT may not use (12 atoms): 11 s on 4 vCPUs (AMD EPYC).", "Our DFT code, r²SCAN single point, 3 runs (12 atoms): from 12 s (45 k-points) to 53 s (108 k-points) on 4 vCPUs (Intel Xeon), summing to 90 s.", "Our DFT code, r²SCAN relaxation (12 atoms, 54 k-points, 4 steps): 13 s on 16 vCPUs (Intel Xeon).", "Our DFT code, r²SCAN single point with band energies (12 atoms, 60 k-points, bands at 87 k-points): 25 s on 16 vCPUs (Intel Xeon).", "Our DFT code, r²SCAN single point with band energies (12 atoms, 60 k-points, bands at 4 k-points): 18 s on 4 vCPUs (Intel Xeon).", "Our DFT code, r²SCAN+SOC single point with band energies, 2 runs (12 atoms, 45 k-points): 31 s (with a search for the band edges over many further k-points) and 35 s (bands at 12 k-points) on 16 vCPUs (Intel Xeon).", "Together these used 36 vCPU-minutes."]}}